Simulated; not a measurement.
{"formula": "LaGe2", "space_group": "Cmmm", "property": "electric field gradients and quadrupole couplings", "method": {"name": "r²SCAN", "program": "dft", "known_error": "In our tests on 74 crystals, 83 quadrupole couplings of various elements lay typically 10% from the measured ones, and within 25% four times in five, though small ones can be far off."}, "notes": ["The gradients are for atoms at rest. Vzz is the tensor's principal value of largest size. A coupling is the size of eQVzz/h, for the isotope's tabulated quadrupole moment Q (Stone, IAEA, INDC(NDS)-0833, 2021)."], "caution": "Some of these results are doubtful; see the notes after them.", "structure": {"cell": {"a": 4.091, "b": 8.198, "c": 4.332}, "sites": [["La", "2a", 0, 0, 0], ["Ge", "4j", 0, 0.3387, 0.5]], "relaxed_in": "r²SCAN", "starting_structure": "a calculated one from the Alexandria database"}, "values": {"sites": {"La": {"Vzz_1e21_V_per_m2": -5.83, "asymmetry": 0.91, "Vzz_axis": "along a", "isotope": "139La", "quadrupole_coupling_size_MHz": 29.0, "highest_NQR_line_MHz": 5.67}, "Ge": {"Vzz_1e21_V_per_m2": -9.41, "asymmetry": 0.89, "isotope": "73Ge", "quadrupole_coupling_size_MHz": 44.6, "highest_NQR_line_MHz": 6.94}}}, "ground_state": {"method": "r²SCAN", "program": "dft", "energy_above_hull_meV_per_atom": 51, "magnetic_order": "none"}, "notes_on_the_results": {"notes": ["At Ge, a coarser mesh of k-points may change the gradient by up to a quarter, or by 0.04 × 10²¹ V/m² where it is small.", "Where the asymmetry is near 1, Vzz's sign and axis say little.", "The remaining notes are on the crystal's structure and ground state.", "Another structure of this formula, one from the Materials Project in space group I4_1/amd, lies 32 meV per atom below the crystal."]}, "run_times": {"this_property": ["r²SCAN single point with electric field gradients, 2 runs (3 atoms): 7 s (5,760 k-points) and 14 s (14,040 k-points) on 16 vCPUs (AMD EPYC)."]}}